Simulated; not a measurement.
{"formula": "Ba2Mg4InSn3", "space_group": "P-4m2", "property": "Bader charges", "method": {"name": "r²SCAN, with Bader's analysis of the density", "program": "our DFT code", "known_error": "In our tests on over 100 crystals, our DFT code's and VASP's mean charges of an element differed by 0.01 e in the median, and by about 0.3 e at most, in perchlorates, where our DFT code's match a calculation with all the electrons."}, "notes": ["Sites are numbered by element in the order of the structure's list, and are given only where an element's atoms differ by 0.05 e or more.", "A Bader charge is not an oxidation state: in a salt it's usually smaller, and in an alloy it also counts how the atoms share the space.", "Our own script averages the atoms' charges, and gives any maximum of the density on a bond between two like atoms of a non-metal or metalloid to those atoms.", "Electrons between the atoms, as in an electride, count as an atom's unless the density has a maximum there.", "The values leave out spin–orbit coupling."], "values": {"mean_charges_e": {"Ba": 1.22, "Mg": 1.42, "In": -1.25, "Sn": -2.29}, "charges_of_unlike_sites_e": {"Mg1": 1.46, "Mg2": 1.45, "Mg3": 1.38, "Sn1": -1.6, "Sn2": -2.63}, "mean_basin_volumes_Å3": {"Ba": 30.2, "Mg": 8.8, "In": 40.5, "Sn": 52.1}}, "structure": {"cell": {"a": 4.866, "c": 12.349}, "sites": [["Ba", "2g", 0, 0.5, 0.249], ["Mg", "1a", 0, 0, 0], ["Mg", "1b", 0.5, 0.5, 0], ["Mg", "2g", 0, 0.5, 0.6356], ["In", "1c", 0.5, 0.5, 0.5], ["Sn", "1d", 0, 0, 0.5], ["Sn", "2g", 0, 0.5, 0.8652]], "relaxed_in": "r²SCAN", "starting_structure": "a calculated one from the Alexandria database"}, "ground_state": {"method": "r²SCAN", "program": "our DFT code", "energy_above_hull_meV_per_atom": 1, "magnetic_order": "none"}, "run_times": {"this_property": ["Our DFT code, r²SCAN single point with Bader charges (10 atoms, 294 k-points): 32 s on 4 vCPUs (AMD EPYC)."]}}